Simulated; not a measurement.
{"formula": "Zn2MnTaO6", "space_group": "P1", "property": "surface energy and band edges", "of": {"face": "(0 1 0)", "terminations": ["2 O, with MnTa at 0.45 Å beneath it as cut", "O, with Zn2O at 0.34 Å beneath it as cut"]}, "method": {"name": "r²SCAN+U (U = 1.7 eV on Mn) on a slab", "program": "dft"}, "notes": ["The cut breaks 7.3 Zn–O (1.95 to 2.02 Å), 3.7 Mn–O (2.22 Å) and 3.7 Ta–O (1.92 Å) bonds per nm², for the two new faces together.", "The slab's two sides differ, so its energy and stress are their means, and any pair of numbers is in the order of the terminations.", "With a U, the d or f electrons at a face may have several states, and no other was sought.", "The slab is bare and stoichiometric. A learned potential (PET-OMat) chose its cut.", "The values leave out spin–orbit coupling.", "The remaining notes are on the crystal's structure and ground state.", "In our tests on oxides, the gap in r²SCAN with a U missed measured ones by 0.5 eV on average, and was about as often too wide as too narrow.", "r²SCAN+U can choose the wrong magnetic order, or give one to a crystal that really has none."], "caution": "Some of these results are doubtful; see the notes after them.", "structure": {"cell": {"a": 5.063, "b": 5.193, "c": 5.382, "alpha": 63.14, "beta": 89.75, "gamma": 61.9}, "sites": [["Zn", "1a", 0, 0, 0], ["Zn", "1a", 0.499, 0.017, 0.459], ["Mn", "1a", 0.7733, 0.4603, 0.3181], ["Ta", "1a", 0.2698, 0.4644, 0.8115], ["O", "1a", 0.0275, 0.5798, 0.0883], ["O", "1a", 0.1905, 0.9177, 0.6325], ["O", "1a", 0.3734, 0.9916, 0.0978], ["O", "1a", 0.5442, 0.3076, 0.587], ["O", "1a", 0.6637, 0.2978, 0.1038], ["O", "1a", 0.8992, 0.5745, 0.58]], "relaxed_in": "r²SCAN+U (U = 1.7 eV on Mn)", "starting_structure": "a calculated one from the Alexandria database", "slab": {"atoms": 60, "thickness_A": 23.6, "surface_cell": {"a": 5.06, "b": 5.38, "gamma": 89.8}}}, "values": {"mean_surface_energy_J_per_m2": null, "ionisation_energy_eV": null, "electron_affinity_eV": null}, "ground_state": {"method": "r²SCAN+U", "program": "dft", "energy_above_hull_meV_per_atom": 56, "magnetic_order": "antiferromagnetic"}, "notes_on_the_results": {"notes": ["As cut, the slab has an electric field inside, from a polar cut or from charge that passes between its sides, and it wasn't relaxed. Another termination of this face needn't have one. Such a field tilts a slab's levels, and makes its energy depend on its thickness. So its figures are unreliable, and none is given as a value."], "on_the_method": {"known_error": "None applies, since it gives no value."}}, "run_times": {"this_property": ["The learned potential PET-OMat, first guess at the structure, which DFT may not use (20 atoms): 13 s on 4 vCPUs (AMD EPYC).", "The learned potential PET-OMat, screening and relaxations of candidate slabs, 6 runs: from 79 s (at most 96 atoms, 1 face) to 8.3 min (at most 96 atoms, 13 faces) on 16 vCPUs, summing to 17 min.", "r²SCAN+U single point, 22 runs (spin-polarised): from 11 s (20 atoms, 72 k-points) to 41 min (100 atoms, 66 k-points, cell with vacuum) on 16 vCPUs, summing to 2.5 h.", "r²SCAN+U relaxation in a fixed cell, 2 runs (spin-polarised): 47 s (20 atoms, 72 k-points, 6 steps) and 10 min (60 atoms, 8 k-points, cell with vacuum, 14 steps) on 16 vCPUs (Intel Xeon).", "r²SCAN+U single point with band energies (20 atoms, 32 k-points, bands at 1 k-point, spin-polarised): 46 s on 4 vCPUs (Intel Xeon).", "HSE06 single point with band energies (20 atoms, 32 k-points, bands at 2 k-points, spin-polarised): 63 s on 16 vCPUs (AMD EPYC).", "Together these used 47 vCPU-hours.", "These runs were for 5 cuts of its faces together."]}}